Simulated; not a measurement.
{"formula": "TlAgThCl6", "space_group": "P-31c", "property": "electric field gradients and quadrupole couplings", "method": {"name": "r²SCAN+rVV10", "program": "dft", "known_error": "In our tests on 74 crystals, 83 quadrupole couplings of various elements lay typically 10% from the measured ones, and within 25% four times in five, though small ones can be far off."}, "notes": ["The gradients are for atoms at rest. Vzz is the tensor's principal value of largest size. A coupling is the size of eQVzz/h, for the isotope's tabulated quadrupole moment Q (Stone, IAEA, INDC(NDS)-0833, 2021).", "Spin–orbit coupling is left out, which can move the gradients at and beside Tl and Th. In our tests it moved some heavy elements' by next to nothing, and Bi's in Bi₂Se₃ by over half.", "We haven't compared a gradient at Tl and Th with measurement, so the known error doesn't cover it.", "The remaining notes are on the crystal's structure and ground state.", "r²SCAN+rVV10 puts Cu's and Ag's filled d levels too high, so such a compound's gap is typically 1 to 2 eV too narrow, and can close.", "With spin–orbit coupling a gap in r²SCAN+rVV10 is usually too narrow, so it needn't be nearer the real one than the gap without."], "structure": {"cell": {"a": 6.956, "c": 13.675}, "sites": [["Tl", "2b", 0, 0, 0], ["Ag", "2c", "1/3", "2/3", 0.25], ["Th", "2d", "2/3", "1/3", 0.25], ["Cl", "12i", 0.0053, 0.368, 0.6346]], "relaxed_in": "r²SCAN+rVV10", "starting_structure": "a calculated one from the Alexandria database"}, "values": {"sites": {"Tl": {"Vzz_1e21_V_per_m2": -1.03, "asymmetry": 0.0}, "Ag": {"Vzz_1e21_V_per_m2": 0.0}, "Th": {"Vzz_1e21_V_per_m2": -5.05, "asymmetry": 0.0, "isotope": "229Th", "quadrupole_coupling_size_MHz": 380, "highest_NQR_line_MHz": 114}, "Cl": {"Vzz_1e21_V_per_m2": -3.68, "asymmetry": 0.4, "Vzz_axis": "at 83° to its shortest bond (to Th)", "isotope": "35Cl", "quadrupole_coupling_size_MHz": 7.27, "highest_NQR_line_MHz": 3.73}}}, "ground_state": {"method": "r²SCAN+rVV10", "program": "dft", "energy_above_hull_meV_per_atom": 72, "magnetic_order": "none"}, "notes_on_the_results": {"notes": ["By Löwdin's projections, Cl's p orbital along the axis of Vzz holds 1.87 electrons, and the two across it 1.78 each on average. These counts move charge from anions to cations, so they compare only between sites with like neighbours, and to about 0.03 electron. In our tests an imbalance of under 0.2 electron followed the gradient poorly.", "At Ag, Vzz is under 0.005 in size, and is counted as zero."]}, "run_times": {"this_property": ["r²SCAN+rVV10 single point with electric field gradients (18 atoms, 75 k-points): 15 s on 16 vCPUs (Intel Xeon).", "r²SCAN+rVV10 single point (18 atoms, 75 k-points): 16 s on 16 vCPUs (Intel Xeon).", "Together these used 8.3 vCPU-minutes."]}}